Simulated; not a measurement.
{"formula": "La2PdGa3Al4", "space_group": "P-4m2", "property": "relaxed structure and formation energy", "method": {"name": "r²SCAN", "program": "dft", "known_error": "On alloys and other crystals with few anions or none in our tests, it missed measured formation enthalpies by 0.05 eV per atom and volumes by 1.5% on average. Its competing phases and elements may have used any of our builds. Put on one zero, their energies agreed within 0.13 meV per atom in nine of ten, but about one magnetic run in fifty ended in another state."}, "notes": ["A learned potential took the relaxation's first steps, and DFT finished it. No distortion of lower symmetry was looked for, except any that an order of spins or orbitals brings, so the crystal may be unstable against one.", "The hull is built from a list of measured and predicted phases of these elements, in the same method. Most of those were relaxed by a learned potential and then loosely by DFT, which in a few left the potential's cell as it was.", "In our tests the cohesive energies of 22 transition metals missed by 0.4 eV per atom on average, and a compound carries its elements' errors in proportion.", "The states at the Fermi level are averaged over about 0.1 eV.", "A label such as Ga1 counts that element's sites, in the structure's order.", "Our list of phases has no other structure of this formula, so none was compared."], "values": {"formation_energy_eV_per_atom": -0.658, "energy_above_hull_meV_per_atom": 58, "cohesive_energy_eV_per_atom": 4.14, "band_gap_eV": 0.0, "states_at_fermi_level_per_eV_per_atom": 0.34, "unenhanced_sommerfeld_coefficient_mJ_per_K2_per_mol_of_atoms": 0.81, "density_g_per_cm3": 5.79, "volume_Å3_per_atom": 20.11, "magnetic_order": "none", "dimensions_of_bonding": 3, "is_polar": false, "nearest_neighbours_Å": {"Ga–Al": 2.53, "Pd–Al": 2.53, "La–Ga": 3.29}, "neighbours": {"La": "6 Ga (4 at 3.29 and 2 at 3.42 Å), 8 Al (4 at 3.35 and 4 at 3.46 Å) and 2 Pd at 3.42 Å", "Pd": "4 Al at 2.53 Å, 4 Ga at 3.07 Å and 4 La at 3.42 Å [distorted cuboctahedron]", "Ga1": "4 Al at 2.53 Å, 4 Pd at 3.07 Å and 4 La at 3.42 Å [distorted cuboctahedron]", "Ga2": "5 Al (1 at 2.55 and 4 at 2.63 Å) and 4 La at 3.29 Å", "Al1 and Al2": "4 Ga at 2.63 Å, 4 Al at 3.07 Å and 4 La at 3.46 Å [distorted cuboctahedron]", "Al3": "2 Pd at 2.53 Å, 3 Ga (2 at 2.53 and 1 at 2.55 Å) and 4 La at 3.35 Å"}, "lowest_mixture_of_other_formulas": [{"formula": "LaPdGa2Al4", "space_group": "P4/mmm", "share_of_atoms": 0.4, "formation_energy_eV_per_atom": -0.669, "structure_is_from": "OQMD"}, {"formula": "LaGa2", "space_group": "P6/mmm", "share_of_atoms": 0.3, "formation_energy_eV_per_atom": -0.819, "structure_is_from": "the Materials Project"}, {"formula": "La2PdAl7", "space_group": "I4_1md", "share_of_atoms": 0.167, "formation_energy_eV_per_atom": -0.611, "structure_is_by_analogy": true}, {"formula": "LaPd2Al5", "space_group": "Immm", "share_of_atoms": 0.133, "formation_energy_eV_per_atom": -0.754, "structure_is_by_analogy": true}], "energy_above_that_mixture_meV_per_atom": 58}, "structure": {"cell": {"a": 4.335, "c": 10.704}, "sites": [["La", "2g", 0, 0.5, 0.2475], ["Pd", "1a", 0, 0, 0], ["Ga", "1b", 0.5, 0.5, 0], ["Ga", "2g", 0, 0.5, 0.6398], ["Al", "1c", 0.5, 0.5, 0.5], ["Al", "1d", 0, 0, 0.5], ["Al", "2g", 0, 0.5, 0.878]], "relaxed_in": "r²SCAN", "before_relaxation": {"source": "a calculated one from the Alexandria database", "space_group": "P-4m2", "cell": {"a": 4.341, "c": 10.798}, "sites": [["La", "2g", 0, 0.5, 0.2478], ["Pd", "1a", 0, 0, 0], ["Ga", "1b", 0.5, 0.5, 0], ["Ga", "2g", 0, 0.5, 0.6406], ["Al", "1c", 0.5, 0.5, 0.5], ["Al", "1d", 0, 0, 0.5], ["Al", "2g", 0, 0.5, 0.8767]]}}, "notes_on_the_results": {"notes": ["The formation energy is relative to double hcp La, fcc Pd (ferromagnetic in r²SCAN, unlike the real metal; the moments lower that metal by about 10 meV per Pd atom), α-Ga and fcc Al.", "No lower state came from starting with parallel or opposed spins."]}, "run_times": {"relaxation_and_ground_state": ["The learned potential PET-MAD, first guess at the structure, which DFT may not use (10 atoms): 9 s on 4 vCPUs (Intel Xeon).", "r²SCAN single point, 8 runs (10 atoms): from 11 s (192 k-points, light settings) to 32 s (192 k-points, spin-polarised, light settings) on 4 vCPUs (AMD EPYC), summing to 2.9 min.", "r²SCAN single point, 4 runs (20 atoms, spin-polarised, light settings): from 18 s to 33 s (both of those: 98 k-points) on 16 vCPUs, summing to 99 s.", "r²SCAN relaxation (10 atoms, 196 k-points, 5 steps): 11 s on 16 vCPUs (AMD EPYC).", "r²SCAN single point with band energies (10 atoms, 256 k-points, bands at 121 k-points): 10 s on 16 vCPUs (AMD EPYC).", "Together these used 44 vCPU-minutes."]}}